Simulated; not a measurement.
{"formula": "Sc6RuP2", "space_group": "P-62m", "property": "Bader charges", "method": {"name": "r²SCAN, with Bader's analysis of the density", "program": "our DFT code", "known_error": "In our tests on over 100 crystals, our DFT code's and VASP's mean charges of an element differed by 0.01 e in the median, and by about 0.3 e at most, in perchlorates, where our DFT code's match a calculation with all the electrons."}, "notes": ["Sites are numbered by element in the order of the structure's list, and are given only where an element's atoms differ by 0.05 e or more.", "A Bader charge is not an oxidation state: in a salt it's usually smaller, and in an alloy it also counts how the atoms share the space.", "Our own script averages the atoms' charges, and gives any maximum of the density on a bond between two like atoms of a non-metal or metalloid to those atoms.", "Electrons between the atoms, as in an electride, count as an atom's unless the density has a maximum there."], "caution": "The crystal's structure or ground state is in some doubt; see the notes after the results.", "structure": {"cell": {"a": 7.209, "c": 3.852}, "sites": [["Sc", "3f", 0.4119, 0, 0], ["Sc", "3g", 0.7483, 0, 0.5], ["Ru", "1a", 0, 0, 0], ["P", "2d", "1/3", "2/3", 0.5]], "relaxed_in": "r²SCAN", "starting_structure": "a calculated one from the Open Quantum Materials Database"}, "values": {"mean_charges_e": {"Sc": 1.35, "Ru": -3.63, "P": -2.23}, "charges_of_unlike_sites_e": {"Sc1": 1.38, "Sc2": 1.32}, "mean_basin_volumes_Å3": {"Sc": 12.7, "Ru": 37.4, "P": 29.9}}, "ground_state": {"method": "r²SCAN", "program": "our DFT code", "energy_above_hull_meV_per_atom": 56, "magnetic_order": "ferromagnetic", "kind_of_order_is_decided_in_this_method": false}, "notes_on_the_results": {"notes": ["The remaining notes are on the crystal's structure and ground state.", "The magnetic order is undecided, since the lowest states are too close to rank with confidence. DFT often gives a metal weak moments that the real one lacks, so this one's may not be real."]}, "run_times": {"this_property": ["Our DFT code, r²SCAN single point with Bader charges (9 atoms, 624 k-points, spin-polarised): 2.4 min on 4 vCPUs (AMD EPYC)."]}}